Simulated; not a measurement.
{"material": "amorphous SiO₂/largely crystalline HfO₂ with an oxide layer of 75% Lu and 25% La", "family": "dipole layers between amorphous silica and largely crystalline hafnia", "design": {"dopant": "La", "codopant": "Lu", "share": 75}, "added_cations_1e14_per_cm2": {"La": 1.81, "Lu": 5.44}, "method": "Learned potentials made this structure. NEP89 quenched the two films, and PET-MAD relaxed them, and then, with every mass set to 25 u, melted the middle of the stack at 5000 K, held it at 3200 K for 4.5 ps, cooled it to 1400 K in 9 ps and then to 100 K, and relaxed it. r²SCAN at 500 eV (PAW, Γ point, dipole correction) then relaxed it for up to 12 steps, towards 0.12 eV/Å. Atoms tagged 0 stayed where the potentials put them, and those tagged 2 moved as one body. The undoped stacks' and crystalline oxides' values were calculated beforehand in the DFT code, with the same PAW files. A threshold shift is the vacuum step of a blank, which is the same stack with a layer of HfO₂, less this stack's.", "check_against_measurements": "This method missed its check: for six elements, differences between mean shifts were 0.32 V off, where 0.25 was allowed and predicting no change gives 0.44. That supports a large change's direction, and not its size. The other quantities are unchecked. No measured shift was compared for Lu.", "limits": "There is no silicon channel, gate metal or fixed charge, and the layer was put at the interface by hand. The potentials have no explicit long-range electrostatics. PET-MAD's energies favour large dipoles more than r²SCAN's do, so it probably exaggerates differences between layers. The slab's free faces can set its gap. The melt's height is fixed by an assumed volume for each oxide, which the added thickness mostly repeats.", "note": "This is one small glass. Its step scatters from glass to glass by 0.6 to 1.2 V, depending on the layer, so only the mean of many is a prediction. A state's shares are as the DFT code divides it among the atoms, and another division would give other shares.", "zero_of_the_shifts": "The blank only adds HfO₂ to HfO₂, which should shift nothing, yet its vacuum step lies 0.26 ± 0.05 V from that of the stack with no layer, for an unknown cause. So the zero of these shifts is unsure by about that much, and those from the blank were mostly more negative than the measured ones.", "threshold_shift_of_all_cells_V": {"mean": -0.294, "standard_error": 0.073, "cells": 128, "mean_from_the_stack_with_no_layer": -0.029}, "r2SCAN": {"vacuum_step_hafnia_less_silica_eV": -1.729, "slab_gap_eV": 3.861, "highest_filled_state_shares": {"Si": 0.03, "O": 0.88, "Hf": 0.0, "Lu": 0.09, "La": 0.0}, "lowest_empty_state_shares": {"Si": 0.0, "O": 0.5, "Hf": 0.39, "Lu": 0.05, "La": 0.06}, "threshold_shift_V": 0.189, "largest_force_left_eV_per_angstrom": 0.106, "dopants": {"La": {"effective_coordination_number": 5.67, "oxygen_bond_angstrom": 2.448, "share_of_its_oxygens_on_Si": 0.33, "share_of_its_oxygens_on_Hf": 0.58}, "Lu": {"effective_coordination_number": 4.69, "oxygen_bond_angstrom": 2.151, "share_of_its_oxygens_on_Si": 0.44, "share_of_its_oxygens_on_Hf": 0.52}}, "Si_O_Si_bridges": 42, "oxygens_on_one_Si": 12, "O_O_bonds": 0}, "structure_from_the_learned_potentials": {"cell_angstrom": [10.5, 10.5, 30.0], "elements": "Si O Si O O O O Si Si Si O Si Si O O O O O Si O O O Si Si O O Si O O Si Si O Si O O O O O Si O O Si O O O O O Si Si O O O O Si Si O O O O O O Si Si O O O O Si O Si O O O Hf Hf O Hf Hf O Hf Hf O O O O O O O O O Hf Hf Hf O O O O O O O Hf Hf Hf Hf O O O O Hf O O O Hf O O Hf O O O O O Hf O O O O O Hf O O O O Hf O Hf Hf Hf Hf O O O O O Hf Lu O O O Lu O O Lu Lu O La Lu O O O La O O Lu O", "tags": "11111001000011011001110101010110000100111000010100101100000111001011101122211121121121111122211112121112121211111212221211212212111211111211122111111111111111111111", "positions_angstrom": [[6.244, 6.966, 9.813], [1.258, 1.585, 13.799], [1.556, 4.264, 10.748], [3.519, 1.802, 12.518], [7.152, 0.442, 9.992], [4.228, 0.771, 6.291], [3.615, 0.023, 8.646], [10.335, 6.621, 10.486], [8.544, 1.323, 6.407], [1.654, 8.799, 6.911], [7.317, 7.693, 6.388], [6.32, 3.353, 6.443], [7.747, 5.988, 12.108], [6.879, 2.982, 10.666], [10.498, 6.438, 8.832], [6.426, 6.139, 11.198], [8.855, 6.733, 11.164], [3.289, 8.769, 6.742], [4.272, 9.977, 7.261], [6.481, 8.52, 10.054], [2.599, 8.919, 12.679], [7.602, 3.987, 18.152], [1.027, 1.058, 6.122], [5.752, 2.987, 9.503], [3.034, 5.487, 8.308], [4.46, 2.151, 10.036], [7.544, 6.204, 7.031], [0.698, 7.784, 11.207], [8.376, 9.32, 8.271], [3.786, 1.088, 11.041], [7.745, 2.89, 12.071], [3.107, 3.1, 7.417], [0.102, 6.146, 7.253], [7.594, 2.522, 5.858], [7.888, 10.376, 5.991], [9.114, 2.12, 11.91], [9.104, 5.886, 6.724], [1.35, 9.315, 8.453], [2.192, 2.638, 13.063], [9.867, 0.072, 10.038], [0.363, 5.234, 11.124], [2.081, 4.222, 7.952], [1.308, 1.248, 7.728], [0.946, 4.78, 6.945], [2.177, 1.953, 5.344], [1.388, 2.967, 11.689], [8.712, 1.345, 8.051], [6.35, 9.875, 10.917], [7.343, 9.203, 6.991], [6.665, 4.953, 6.451], [6.983, 2.224, 13.355], [1.139, 9.95, 5.864], [7.059, 9.65, 12.318], [3.956, 5.483, 9.615], [8.544, 0.18, 9.175], [5.803, 9.532, 7.383], [6.145, 2.661, 7.922], [0.892, 7.412, 6.603], [7.179, 6.339, 8.61], [8.041, 4.459, 12.478], [1.366, 3.654, 9.274], [1.063, 8.372, 12.708], [2.012, 0.276, 8.839], [4.918, 3.121, 5.606], [3.004, 5.013, 10.862], [10.025, 1.533, 5.762], [2.198, 0.733, 10.441], [3.283, 4.362, 15.094], [5.191, 4.491, 9.417], [3.613, 2.255, 6.117], [4.627, 6.934, 9.609], [2.055, 9.849, 19.034], [2.062, 9.696, 22.807], [9.068, 8.025, 23.937], [0.328, 5.588, 22.329], [0.33, 6.46, 20.437], [9.082, 2.704, 21.721], [7.257, 5.959, 18.26], [9.077, 4.599, 22.834], [3.903, 5.93, 18.228], [5.581, 8.119, 20.309], [7.318, 6.78, 24.065], [5.698, 2.065, 19.746], [7.358, 1.146, 21.523], [5.566, 1.633, 23.511], [3.752, 8.92, 20.588], [2.574, 9.944, 15.562], [5.551, 7.175, 18.517], [2.03, 1.867, 19.777], [3.822, 3.667, 21.35], [3.809, 0.298, 23.344], [7.31, 0.297, 23.356], [5.565, 8.034, 23.931], [7.406, 8.974, 20.554], [3.856, 1.112, 21.493], [7.504, 6.909, 16.372], [0.282, 1.11, 21.513], [3.82, 9.22, 24.647], [10.415, 8.53, 16.468], [9.068, 1.629, 23.527], [0.346, 0.391, 19.551], [9.197, 2.652, 17.671], [3.737, 0.347, 19.577], [3.828, 5.592, 22.327], [3.763, 6.278, 20.276], [2.067, 1.633, 23.509], [7.317, 6.304, 20.308], [2.057, 7.126, 22.13], [5.645, 2.947, 17.883], [7.286, 1.382, 17.71], [9.015, 9.872, 18.852], [3.962, 1.372, 17.785], [2.067, 2.709, 21.735], [5.578, 4.606, 22.824], [9.008, 7.049, 18.388], [0.307, 0.295, 23.354], [5.559, 7.125, 22.125], [3.818, 6.778, 24.068], [7.398, 6.668, 13.574], [0.314, 9.215, 24.656], [5.568, 9.958, 19.178], [7.309, 0.473, 19.574], [7.308, 9.218, 24.656], [0.178, 4.065, 17.53], [2.077, 4.603, 22.826], [0.318, 6.774, 24.074], [7.339, 3.694, 21.322], [7.333, 5.59, 22.327], [8.222, 9.999, 15.312], [9.122, 1.905, 19.675], [2.184, 7.021, 18.267], [5.567, 9.698, 22.795], [7.185, 1.41, 15.139], [0.283, 9.022, 20.524], [6.136, 5.954, 15.113], [9.159, 7.879, 20.249], [5.581, 2.724, 21.736], [2.064, 8.028, 23.936], [2.391, 4.095, 13.74], [3.82, 3.986, 18.477], [0.328, 3.678, 21.29], [9.071, 7.122, 22.129], [9.062, 9.692, 22.81], [1.985, 7.882, 20.149], [3.982, 1.002, 15.684], [1.142, 7.383, 14.053], [5.662, 10.486, 14.919], [5.626, 5.143, 17.071], [3.086, 8.232, 14.538], [0.369, 1.322, 17.663], [0.049, 9.625, 13.033], [0.164, 0.857, 11.737], [6.823, 8.88, 14.127], [5.705, 2.475, 15.959], [0.261, 0.114, 15.314], [2.031, 2.858, 17.859], [8.997, 2.128, 15.76], [2.839, 5.604, 16.099], [2.975, 2.96, 15.874], [0.553, 6.403, 16.663], [4.804, 10.354, 11.192], [5.135, 7.568, 14.856], [8.516, 8.781, 17.06], [4.751, 4.685, 14.519]]}, "structure_after_r2SCAN": {"cell_angstrom": [10.5, 10.5, 30.0], "elements": "Si O Si O O O O Si Si Si O Si Si O O O O O Si O O O Si Si O O Si O O Si Si O Si O O O O O Si O O Si O O O O O Si Si O O O O Si Si O O O O O O Si Si O O O O Si O Si O O O Hf Hf O Hf Hf O Hf Hf O O O O O O O O O Hf Hf Hf O O O O O O O Hf Hf Hf Hf O O O O Hf O O O Hf O O Hf O O O O O Hf O O O O O Hf O O O O Hf O Hf Hf Hf Hf O O O O O Hf Lu O O O Lu O O Lu Lu O La Lu O O O La O O Lu O", "tags": "11111001000011011001110101010110000100111000010100101100000111001011101122211121121121111122211112121112121211111212221211212212111211111211122111111111111111111111", "positions_angstrom": [[6.244, 6.977, 9.799], [1.341, 1.666, 13.794], [1.568, 4.264, 10.733], [3.597, 1.773, 12.515], [7.156, 0.464, 9.978], [4.228, 0.771, 6.291], [3.615, 0.023, 8.646], [10.391, 6.605, 10.467], [8.544, 1.323, 6.407], [1.654, 8.799, 6.911], [7.317, 7.693, 6.388], [6.32, 3.353, 6.443], [7.827, 6.005, 12.026], [6.902, 3.002, 10.63], [10.498, 6.438, 8.832], [6.46, 6.179, 11.198], [8.903, 6.772, 11.086], [3.289, 8.769, 6.742], [4.272, 9.977, 7.261], [6.477, 8.534, 10.004], [2.827, 8.715, 12.609], [7.892, 3.99, 17.966], [1.027, 1.058, 6.122], [5.759, 3.003, 9.492], [3.034, 5.487, 8.308], [4.472, 2.157, 10.024], [7.544, 6.204, 7.031], [0.815, 7.718, 11.184], [8.376, 9.32, 8.271], [3.832, 1.075, 11.019], [7.843, 2.908, 11.974], [3.107, 3.1, 7.417], [0.102, 6.146, 7.253], [7.594, 2.522, 5.858], [7.888, 10.376, 5.991], [9.238, 2.228, 11.698], [9.104, 5.886, 6.724], [1.35, 9.315, 8.453], [2.294, 2.666, 13.023], [9.872, 0.032, 10.034], [0.351, 5.198, 11.124], [2.081, 4.222, 7.952], [1.308, 1.248, 7.728], [0.946, 4.78, 6.945], [2.177, 1.953, 5.344], [1.48, 2.947, 11.652], [8.712, 1.345, 8.051], [6.382, 9.87, 10.888], [7.343, 9.203, 6.991], [6.665, 4.953, 6.451], [7.198, 2.169, 13.278], [1.139, 9.95, 5.864], [7.155, 9.623, 12.25], [3.958, 5.495, 9.61], [8.544, 0.18, 9.175], [5.803, 9.532, 7.383], [6.145, 2.661, 7.922], [0.892, 7.412, 6.603], [7.179, 6.339, 8.61], [8.095, 4.476, 12.411], [1.367, 3.647, 9.266], [1.253, 8.304, 12.656], [2.012, 0.276, 8.839], [4.918, 3.121, 5.606], [2.999, 5.036, 10.852], [10.025, 1.533, 5.762], [2.233, 0.719, 10.444], [3.53, 4.409, 14.904], [5.194, 4.505, 9.421], [3.613, 2.255, 6.117], [4.627, 6.944, 9.62], [2.35, 9.869, 18.869], [2.366, 9.718, 22.628], [9.372, 8.046, 23.758], [0.633, 5.61, 22.15], [0.634, 6.487, 20.263], [9.388, 2.726, 21.548], [7.536, 5.954, 18.111], [9.381, 4.62, 22.655], [4.177, 5.963, 18.063], [5.877, 8.133, 20.125], [7.622, 6.801, 23.886], [5.985, 2.085, 19.57], [7.652, 1.164, 21.347], [5.87, 1.654, 23.332], [4.053, 8.946, 20.414], [2.851, 9.909, 15.408], [5.841, 7.201, 18.325], [2.329, 1.885, 19.608], [4.127, 3.691, 21.178], [4.113, 0.319, 23.165], [7.614, 0.318, 23.177], [5.869, 8.055, 23.752], [7.702, 8.992, 20.382], [4.16, 1.133, 21.317], [7.78, 6.883, 16.23], [0.58, 1.134, 21.34], [4.124, 9.241, 24.468], [10.645, 8.522, 16.404], [9.372, 1.65, 23.348], [0.641, 0.412, 19.385], [9.488, 2.688, 17.504], [4.038, 0.372, 19.396], [4.132, 5.613, 22.148], [4.074, 6.303, 20.099], [2.371, 1.654, 23.33], [7.574, 6.309, 20.146], [2.361, 7.147, 21.951], [5.895, 2.968, 17.699], [7.566, 1.378, 17.524], [9.313, 9.894, 18.704], [4.227, 1.388, 17.595], [2.375, 2.732, 21.564], [5.883, 4.627, 22.645], [9.276, 7.034, 18.255], [0.611, 0.316, 23.175], [5.863, 7.146, 21.946], [4.122, 6.799, 23.889], [7.609, 6.694, 13.501], [0.618, 9.236, 24.477], [5.867, 9.976, 19.006], [7.599, 0.501, 19.403], [7.612, 9.239, 24.477], [0.47, 4.082, 17.36], [2.382, 4.624, 22.647], [0.623, 6.795, 23.895], [7.645, 3.711, 21.152], [7.637, 5.611, 22.148], [8.508, 9.989, 15.187], [9.413, 1.931, 19.506], [2.465, 7.042, 18.092], [5.871, 9.719, 22.616], [7.459, 1.389, 15.074], [0.584, 9.05, 20.364], [6.373, 5.924, 14.995], [9.468, 7.905, 20.084], [5.885, 2.744, 21.565], [2.368, 8.05, 23.757], [2.55, 4.151, 13.618], [4.069, 4.02, 18.302], [0.633, 3.7, 21.117], [9.375, 7.143, 21.95], [9.366, 9.714, 22.631], [2.285, 7.913, 19.967], [4.227, 1.001, 15.466], [1.261, 7.339, 14.029], [5.936, 10.466, 14.885], [5.892, 5.117, 16.934], [3.298, 8.098, 14.498], [0.658, 1.338, 17.5], [0.318, 9.619, 12.966], [0.233, 0.877, 11.676], [7.048, 8.851, 14.068], [5.967, 2.506, 15.798], [0.532, 0.063, 15.258], [2.314, 2.876, 17.683], [9.262, 2.175, 15.61], [3.123, 5.686, 15.883], [3.266, 3.011, 15.702], [0.772, 6.383, 16.458], [4.849, 10.35, 11.192], [5.373, 7.547, 14.82], [8.733, 8.774, 16.945], [4.992, 4.694, 14.306]]}, "run_times": ["melt and quench of 2 cells with the learned potential PET-MAD, 64 runs (164 atoms): 2,063 to 4,478 s each on 4 vCPUs (AMD EPYC, Intel Xeon).", "r²SCAN relaxation, 128 runs (164 atoms): 134 to 1,118 s each on 16 vCPUs (AMD EPYC, Intel Xeon).", "HSE06 single point, 4 runs (164 atoms): 460 to 933 s each on 16 vCPUs (AMD EPYC, Intel Xeon)."]}